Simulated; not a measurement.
{"formula": "CsPb2MoF8", "space_group": "P-1", "property": "relaxed structure and formation energy", "method": {"name": "r²SCAN+U (U = 2.7 eV on Mo)", "program": "dft", "known_error": "On oxides and halides with a U in our tests, it missed measured formation enthalpies by 0.03 eV per atom and volumes by 1% on average. Its competing phases and elements may have used any of our builds. Put on one zero, their energies agreed within 0.13 meV per atom in nine of ten, but about one magnetic run in fifty ended in another state."}, "notes": ["DFT took every step of the relaxation. No distortion of lower symmetry was looked for, except any that an order of spins or orbitals brings, so the crystal may be unstable against one.", "The values with spin–orbit coupling rest on a further run, with no atom moved and the spins started along c. All the others leave it out. In our tests on four compounds of Pb, formation energies lay 0.12 eV per atom below measured enthalpies on average without the coupling, and 0.03 below with it.", "The hull is built from a list of measured and predicted phases of these elements, in the same method. Most of those were relaxed by a learned potential and then loosely by DFT, which in a few left the potential's cell as it was.", "The energies of the metals with a U, and of O₂, F₂ and Cl₂, each have a shift that is fitted to measured formation enthalpies.", "In our tests on fluorides of Cr and Co, the method favoured the metal's higher valence by about 0.2 eV per metal atom, which bears on the energy above the hull.", "A label such as F1 counts that element's sites, in the structure's order.", "The formation energy is relative to bcc Cs, fcc Pb, Mo's fitted energy and F₂'s fitted energy.", "Our list of phases has no other structure of this formula, so none was compared.", "Its gap is called direct or indirect in the zone of the magnetic cell, which is twice as large as the crystal's primitive cell and folds its bands.", "The gap in r²SCAN+U may be too narrow, but a U on Mo or W can also open a gap in a crystal that is really a metal.", "r²SCAN+U can choose the wrong magnetic order, or give one to a crystal that really has none."], "caution": "Some of these results are doubtful; see the notes after them.", "structure": {"cell": {"a": 4.882, "b": 5.807, "c": 8.033, "alpha": 93.71, "beta": 99.97, "gamma": 98.07}, "sites": [["Cs", "1a", 0, 0, 0], ["Pb", "2i", 0.4586, 0.5105, 0.7463], ["Mo", "1b", 0, 0, 0.5], ["F", "2i", -0.011, 0.7331, 0.3075], ["F", "2i", 0.143, 0.7897, 0.6843], ["F", "2i", 0.379, 0.206, 0.4946], ["F", "2i", 0.4472, 0.7133, 0.0188]], "relaxed_in": "r²SCAN+U (U = 2.7 eV on Mo)", "before_relaxation": {"source": "a calculated one from the Alexandria database", "space_group": "P-1", "cell": {"a": 4.941, "b": 5.904, "c": 8.16, "alpha": 92.53, "beta": 98.25, "gamma": 98.48}, "sites": [["Cs", "1a", 0, 0, 0], ["Pb", "2i", 0.446, 0.5091, 0.7465], ["Mo", "1b", 0, 0, 0.5], ["F", "2i", 0.0007, 0.7402, 0.3082], ["F", "2i", 0.1377, 0.7899, 0.687], ["F", "2i", 0.3792, 0.2129, 0.4912], ["F", "2i", 0.4481, 0.7124, 0.0152]]}}, "values": {"formation_energy_eV_per_atom": -2.684, "energy_above_hull_meV_per_atom": 67, "band_gap_eV": 3.34, "gap_is_direct": false, "least_direct_gap_eV": 3.37, "density_g_per_cm3": 5.97, "volume_Å3_per_atom": 18.43, "magnetic_order": "antiferromagnetic", "kind_of_order_is_decided_in_this_method": true, "net_moment_μB_per_formula_unit": 0.0, "formation_energy_with_spin_orbit_eV_per_atom": -2.623, "band_gap_with_spin_orbit_eV": 3.05, "dimensions_of_bonding": 3, "is_polar": false, "nearest_neighbours_Å": {"Mo–F": 2.07, "Pb–F": 2.38, "Cs–F": 2.92}, "neighbours": {"Cs": "8 F (2 at 2.92, 2 at 2.98 and 4 at 3.00 Å)", "Pb": "6 F at 2.38 to 2.77 Å [1 more F at 3.29 Å]", "Mo": "6 F (4 at 2.07 and 2 at 2.11 Å) [MoF₆ octahedron, angles 79 to 101°]", "F1 and F2": "1 Mo at 2.07 to 2.11 Å, 1 Pb at 2.39 to 2.41 Å (Mo–F–Pb 110 to 143°) and 1 Cs at 2.98 to 3.00 Å", "F3": "1 Mo at 2.07 Å and 2 Pb at 2.54 and 2.77 Å", "F4": "2 Pb at 2.38 and 2.43 Å (114° apart) and 2 Cs at 2.92 and 3.00 Å"}, "shortest_distances_of_other_pairs_Å": {"Pb–Mo": 3.68, "Cs–Pb": 3.81}, "lowest_mixture_of_other_formulas": [{"formula": "PbF2", "space_group": "Fm-3m", "share_of_atoms": 0.5, "formation_energy_eV_per_atom": -2.571, "structure_is_from": "the Materials Project"}, {"formula": "CsMoF4", "space_group": "P2_1/c", "share_of_atoms": 0.5, "formation_energy_eV_per_atom": -2.93, "structure_is_from": "Alexandria"}], "energy_above_that_mixture_meV_per_atom": 67, "lower_form_from_a_second_start": {"space_group": "P-1", "cell": {"a": 4.967, "b": 7.284, "c": 6.571, "alpha": 108.04, "beta": 94.87, "gamma": 101.65}, "sites": [["Cs", "1d", 0.5, 0, 0], ["Pb", "2i", 0.7725, 0.4501, 0.7501], ["Mo", "1b", 0, 0, 0.5], ["F", "2i", 0.0651, 0.8277, 0.2016], ["F", "2i", 0.0704, 0.7601, 0.5851], ["F", "2i", 0.4057, 0.1616, 0.6075], ["F", "2i", 0.2621, 0.5541, -0.0979]]}}, "notes_on_the_results": {"notes": ["The lowest orders that were compared lie within 1 meV per magnetic atom of each other, so in this method the crystal would order only below about 10 K, if at all, unless other pairs of spins couple more strongly.", "Through its 6 F, Pb shares edges with 2 Pb and 1 Mo, and corners with 2 Mo. Through its 6 F, Mo shares edges with 2 Pb, and corners with 4 Pb. That count leaves out Cs.", "Started from a learned potential's guess instead, DFT relaxes the crystal into another form, with space group P-1 and 18.21 Å³ per atom, which is 32 meV per atom lower, and which the energy above the hull doesn't count. That form is antiferromagnetic, with moments of up to 1.73 μB within atomic spheres.", "Neighbours in that form: Cs has 10 F (8 at 2.90 to 3.19 and 2 at 3.61 Å) [2 more F at 3.89 Å]. Pb has 5 F at 2.31 to 2.55 Å [2 more F at 2.96 to 2.98 Å]. Mo has 6 F (2 at 2.06, 2 at 2.07 and 2 at 2.08 Å) [MoF₆ octahedron, angles 82 to 98°]. F1 has 1 Mo at 2.07 Å, 1 Pb at 2.42 Å (Mo–F–Pb 108°) and 2 Cs at 2.90 and 3.61 Å. F2 and F3 have 1 Mo at 2.06 to 2.08 Å, 1 Pb at 2.36 to 2.55 Å (Mo–F–Pb 103 to 157°) and 1 Cs at 3.10 to 3.19 Å. F4 has 2 Pb at 2.31 and 2.42 Å (99° apart) and 1 Cs at 3.06 Å. The shortest Pb–Pb distance is 3.61 Å, Pb–Mo 3.63 Å and Cs–Mo 3.95 Å.", "The other values and the later notes are of the crystal, and not of that form.", "Occupations of the d shells' natural orbitals, out of 1 for each spin, with U = 2.7 eV on Mo: Mo, majority 0.99, 0.98 × 2, 0.24, 0.22 and minority 0.21, 0.19, 0.10, 0.08 × 2."]}, "run_times": {"relaxation_and_ground_state": ["The learned potential PET-MAD, first guess at the structure, which DFT may not use (12 atoms): 15 s on 4 vCPUs (AMD EPYC).", "r²SCAN+U single point, 18 runs (12 atoms): from 12 s (30 k-points, light settings) to 30 s (48 k-points, spin-polarised) on 4 vCPUs (Intel Xeon), summing to 4.9 min.", "r²SCAN+U single point, 19 runs (spin-polarised): from 4 s (24 atoms, 18 k-points, light settings) to 53 s (24 atoms, 100 k-points) on 16 vCPUs, summing to 5.0 min.", "r²SCAN+U relaxation, 4 runs (12 atoms, spin-polarised): from 9 s (48 k-points, 2 steps) to 33 s (48 k-points, 16 steps) on 16 vCPUs (Intel Xeon), summing to 74 s.", "r²SCAN+U single point with band energies, 4 runs (24 atoms, spin-polarised): from 16 s (18 k-points, bands at 13 k-points) to 1.8 min (96 k-points, bands at 93 k-points) on 16 vCPUs (Intel Xeon), summing to 4.4 min.", "r²SCAN+U+SOC single point with band energies, 2 runs (24 atoms, 18 k-points): 24 s (bands at 13 k-points) and 39 s (with a search for the band edges over many further k-points) on 16 vCPUs.", "Together these used 3.5 vCPU-hours."]}}